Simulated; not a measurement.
{"series": "Permittivity and gap: rock-salt MgO with n times 1 Be for Mg, with its cations in a quasi-random order, as a (001) film clamped to the lattice of TiN", "what_changes": "the share", "about": "These values are gathered from the members' own records, and the series may have further members that aren't given here. A pair of members is compared in the methods that have both. The methods disagree on it if two put it in opposite orders, each by more than any stated margin, and it's otherwise too close to tell if one is within that margin. Signs are counted likewise. A percentage is null where the mean size is within the margin. Agreement between methods doesn't show that they're right.", "quantities": [{"quantity": "1000 over the static permittivity normal to the film", "methods_and_checks": [{"for": ["n = 0"], "about": "DFT in VASP at 0 K, in small ordered cells, from structures that the learned potential PET-MAD proposed. Each functional has its own relaxations. Of the checks against measurements that bear on such cells, r²SCAN+rVV10 passed 2 and missed 1, as the members' records say. Measured films of about Mg₁₃Be₃O₁₆ have a permittivity of 18 (Lee and others), nearly twice MgO's, which this method misses: r²SCAN+rVV10 gives about 9.6, against MgO's 9.5."}, {"for": ["n = 1 in 16 formula units, Mg₁₅BeO₁₆", "n = 2 in 16 formula units, Mg₁₄Be₂O₁₆", "n = 4 in 16 formula units, Mg₁₂Be₄O₁₆"], "about": "DFT in VASP at 0 K, in small ordered cells, from structures that the learned potential PET-MAD proposed. Each functional has its own relaxations. Of the checks against measurements that bear on such cells, r²SCAN+rVV10 passed 2 and missed 2, as the members' records say. It missed the check of changes with doping and alloying. A doped cell is one arrangement in one shape of cell, either of which can decide the sign of a change. Measured films of about Mg₁₃Be₃O₁₆ have a permittivity of 18 (Lee and others), nearly twice MgO's, which this method misses: r²SCAN+rVV10 gives about 9.6, against MgO's 9.5."}], "members": [{"member": "n = 0", "note": "Its own record lists a doubt.", "r²SCAN+rVV10": 114.3, "PBEsol": 97.5, "LDA": 109.0}, {"member": "n = 1 in 16 formula units, Mg₁₅BeO₁₆", "note": "By formal charges, its ions' shifts give a polarisation in µC/cm² of 12 in r²SCAN+rVV10, 11.1 in PBEsol and 10.9 in the LDA.", "r²SCAN+rVV10": 111.1, "PBEsol": 96.8, "LDA": 105.2}, {"member": "n = 2 in 16 formula units, Mg₁₄Be₂O₁₆", "note": "By formal charges, its ions' shifts give a polarisation in µC/cm² of 20.1 in r²SCAN+rVV10, 19.3 in PBEsol and 19.1 in the LDA.", "r²SCAN+rVV10": 115.7, "PBEsol": 101.8, "LDA": 110.3}, {"member": "n = 4 in 16 formula units, Mg₁₂Be₄O₁₆", "note": "As the cell repeats, its added Be atoms form endless rows of sites under 4 Å apart. By formal charges, its ions' shifts give a polarisation in µC/cm² of 53 in r²SCAN+rVV10, 51.2 in PBEsol and 51 in the LDA. Since the film keeps the shear of its dopants' order, lengths in its plane differ by up to 1.5% in r²SCAN+rVV10 from those of an unsheared film on that electrode, whose permittivity could differ by tens of percent. Its own record lists a doubt.", "r²SCAN+rVV10": 112.4, "PBEsol": 99.6, "LDA": 108.1}], "agreement": {"margin": 0.8, "all methods": {"on_each_member's_sign": {"agree": 4, "disagree": 0}, "on_each_pair's_order": {"agree": 4, "disagree": 1, "too_close_to_tell": 1}}, "PBEsol against r²SCAN+rVV10": {"on_each_member's_sign": {"agree": 4, "disagree": 0}, "on_each_pair's_order": {"agree": 4, "disagree": 1, "too_close_to_tell": 1}, "mean_difference": -14.5, "mean_absolute_difference_as_percent_of_the_mean_size": 12.7, "mean_absolute_difference_in_changes_between_members_as_percent_of_their_mean_size": 79.0}, "LDA against r²SCAN+rVV10": {"on_each_member's_sign": {"agree": 4, "disagree": 0}, "on_each_pair's_order": {"agree": 6, "disagree": 0}, "mean_difference": -5.23, "mean_absolute_difference_as_percent_of_the_mean_size": 4.6, "mean_absolute_difference_in_changes_between_members_as_percent_of_their_mean_size": 31.2}}}, {"quantity": "1000 over the mean static permittivity", "methods_and_checks": [{"for": ["n = 0"], "about": "DFT in VASP at 0 K, in small ordered cells, from structures that the learned potential PET-MAD proposed. Each functional has its own relaxations. Of the checks against measurements that bear on such cells, r²SCAN+rVV10 passed 2 and missed 1, as the members' records say. Measured films of about Mg₁₃Be₃O₁₆ have a permittivity of 18 (Lee and others), nearly twice MgO's, which this method misses: r²SCAN+rVV10 gives about 9.6, against MgO's 9.5."}, {"for": ["n = 1 in 16 formula units, Mg₁₅BeO₁₆", "n = 2 in 16 formula units, Mg₁₄Be₂O₁₆", "n = 4 in 16 formula units, Mg₁₂Be₄O₁₆"], "about": "DFT in VASP at 0 K, in small ordered cells, from structures that the learned potential PET-MAD proposed. Each functional has its own relaxations. Of the checks against measurements that bear on such cells, r²SCAN+rVV10 passed 2 and missed 2, as the members' records say. It missed the check of changes with doping and alloying. A doped cell is one arrangement in one shape of cell, either of which can decide the sign of a change. Measured films of about Mg₁₃Be₃O₁₆ have a permittivity of 18 (Lee and others), nearly twice MgO's, which this method misses: r²SCAN+rVV10 gives about 9.6, against MgO's 9.5."}], "members": [{"member": "n = 0", "note": "Its own record lists a doubt.", "r²SCAN+rVV10": 101.5, "PBEsol": 99.7, "LDA": 104.9}, {"member": "n = 1 in 16 formula units, Mg₁₅BeO₁₆", "note": "By formal charges, its ions' shifts give a polarisation in µC/cm² of 12 in r²SCAN+rVV10, 11.1 in PBEsol and 10.9 in the LDA.", "r²SCAN+rVV10": 97.8, "PBEsol": 95.1, "LDA": 98.9}, {"member": "n = 2 in 16 formula units, Mg₁₄Be₂O₁₆", "note": "By formal charges, its ions' shifts give a polarisation in µC/cm² of 20.1 in r²SCAN+rVV10, 19.3 in PBEsol and 19.1 in the LDA.", "r²SCAN+rVV10": 98.6, "PBEsol": 96.0, "LDA": 99.8}, {"member": "n = 4 in 16 formula units, Mg₁₂Be₄O₁₆", "note": "As the cell repeats, its added Be atoms form endless rows of sites under 4 Å apart. By formal charges, its ions' shifts give a polarisation in µC/cm² of 53 in r²SCAN+rVV10, 51.2 in PBEsol and 51 in the LDA. Since the film keeps the shear of its dopants' order, lengths in its plane differ by up to 1.5% in r²SCAN+rVV10 from those of an unsheared film on that electrode, whose permittivity could differ by tens of percent. Its own record lists a doubt.", "r²SCAN+rVV10": 100.0, "PBEsol": 96.9, "LDA": 100.3}], "agreement": {"margin": 0.8, "all methods": {"on_each_member's_sign": {"agree": 4, "disagree": 0}, "on_each_pair's_order": {"agree": 4, "disagree": 0, "too_close_to_tell": 2}}, "PBEsol against r²SCAN+rVV10": {"on_each_member's_sign": {"agree": 4, "disagree": 0}, "on_each_pair's_order": {"agree": 5, "disagree": 0, "too_close_to_tell": 1}, "mean_difference": -2.55, "mean_absolute_difference_as_percent_of_the_mean_size": 2.6, "mean_absolute_difference_in_changes_between_members_as_percent_of_their_mean_size": 32.0}, "LDA against r²SCAN+rVV10": {"on_each_member's_sign": {"agree": 4, "disagree": 0}, "on_each_pair's_order": {"agree": 4, "disagree": 0, "too_close_to_tell": 2}, "mean_difference": 1.5, "mean_absolute_difference_as_percent_of_the_mean_size": 1.5, "mean_absolute_difference_in_changes_between_members_as_percent_of_their_mean_size": 75.2}}}, {"quantity": "the permittivity between fields of ±1 MV/cm normal to the film", "methods_and_checks": [{"for": ["n = 0"], "about": "DFT in VASP at 0 K, in small ordered cells, from structures that the learned potential PET-MAD proposed. Each functional has its own relaxations. For such cells it has no check against measurements."}, {"for": ["n = 1 in 16 formula units, Mg₁₅BeO₁₆", "n = 2 in 16 formula units, Mg₁₄Be₂O₁₆", "n = 4 in 16 formula units, Mg₁₂Be₄O₁₆"], "about": "DFT in VASP at 0 K, in small ordered cells, from structures that the learned potential PET-MAD proposed. Each functional has its own relaxations. For such cells it has no check against measurements. A doped cell is one arrangement in one shape of cell, either of which can decide the sign of a change."}], "members": [{"member": "n = 0", "note": "Its own record lists a doubt.", "r²SCAN+rVV10": 8.72, "PBEsol": 10.2, "LDA": 9.17}, {"member": "n = 1 in 16 formula units, Mg₁₅BeO₁₆", "r²SCAN+rVV10": 8.99, "PBEsol": 10.3, "LDA": 9.51}, {"member": "n = 2 in 16 formula units, Mg₁₄Be₂O₁₆", "r²SCAN+rVV10": 8.63, "PBEsol": 9.83, "LDA": 9.05}, {"member": "n = 4 in 16 formula units, Mg₁₂Be₄O₁₆", "note": "As the cell repeats, its added Be atoms form endless rows of sites under 4 Å apart. Since the film keeps the shear of its dopants' order, lengths in its plane differ by up to 1.5% in r²SCAN+rVV10 from those of an unsheared film on that electrode, whose permittivity could differ by tens of percent. Its own record lists a doubt.", "r²SCAN+rVV10": 8.88, "PBEsol": 10.0, "LDA": 9.25}], "agreement": {"margin": 0.3, "all methods": {"on_each_member's_sign": {"agree": 4, "disagree": 0}, "on_each_pair's_order": {"agree": 1, "disagree": 0, "too_close_to_tell": 5}}, "PBEsol against r²SCAN+rVV10": {"on_each_member's_sign": {"agree": 4, "disagree": 0}, "on_each_pair's_order": {"agree": 1, "disagree": 0, "too_close_to_tell": 5}, "mean_difference": 1.28, "mean_absolute_difference_as_percent_of_the_mean_size": 14.5, "mean_absolute_difference_in_changes_between_members_as_percent_of_their_mean_size": null}, "LDA against r²SCAN+rVV10": {"on_each_member's_sign": {"agree": 4, "disagree": 0}, "on_each_pair's_order": {"agree": 1, "disagree": 0, "too_close_to_tell": 5}, "mean_difference": 0.44, "mean_absolute_difference_as_percent_of_the_mean_size": 5.0, "mean_absolute_difference_in_changes_between_members_as_percent_of_their_mean_size": null}}}, {"quantity": "the gap, in eV", "methods_and_checks": [{"for": ["n = 0"], "about": "DFT in VASP at 0 K, in small ordered cells, from structures that the learned potential PET-MAD proposed. Each functional has its own relaxations, but for the hybrids and any G₀W₀, which are on the r²SCAN+rVV10 structures. Of the checks against measurements that bear on such cells, HSE06 passed 1 and missed none, as the members' records say."}, {"for": ["n = 1 in 16 formula units, Mg₁₅BeO₁₆", "n = 2 in 16 formula units, Mg₁₄Be₂O₁₆", "n = 4 in 16 formula units, Mg₁₂Be₄O₁₆"], "about": "DFT in VASP at 0 K, in small ordered cells, from structures that the learned potential PET-MAD proposed. Each functional has its own relaxations, but for the hybrids and any G₀W₀, which are on the r²SCAN+rVV10 structures. Of the checks against measurements that bear on such cells, HSE06 passed 1 and missed none, as the members' records say. A doped cell is one arrangement in one shape of cell, either of which can decide the sign of a change."}], "members": [{"member": "n = 0", "note": "Its own record lists a doubt.", "r²SCAN+rVV10": 5.61, "PBEsol": 4.66, "LDA": 5.0, "HSE06": 6.51, "dielectric-dependent hybrid": 7.94}, {"member": "n = 1 in 16 formula units, Mg₁₅BeO₁₆", "r²SCAN+rVV10": 5.43, "PBEsol": 4.51, "LDA": 4.84, "HSE06": 6.34, "dielectric-dependent hybrid": 7.73}, {"member": "n = 2 in 16 formula units, Mg₁₄Be₂O₁₆", "r²SCAN+rVV10": 5.34, "PBEsol": 4.42, "LDA": 4.74, "HSE06": 6.27, "dielectric-dependent hybrid": 7.65}, {"member": "n = 4 in 16 formula units, Mg₁₂Be₄O₁₆", "note": "As the cell repeats, its added Be atoms form endless rows of sites under 4 Å apart. Since the film keeps the shear of its dopants' order, lengths in its plane differ by up to 1.5% in r²SCAN+rVV10 from those of an unsheared film on that electrode, whose permittivity could differ by tens of percent. Its own record lists a doubt.", "r²SCAN+rVV10": 5.37, "PBEsol": 4.45, "LDA": 4.75, "HSE06": 6.34, "dielectric-dependent hybrid": 7.74}], "agreement": {"margin": 0.02, "all methods": {"on_each_member's_sign": {"agree": 4, "disagree": 0}, "on_each_pair's_order": {"agree": 4, "disagree": 0, "too_close_to_tell": 2}}, "PBEsol against r²SCAN+rVV10": {"on_each_member's_sign": {"agree": 4, "disagree": 0}, "on_each_pair's_order": {"agree": 6, "disagree": 0}, "mean_difference": -0.927, "mean_absolute_difference_as_percent_of_the_mean_size": 17.1, "mean_absolute_difference_in_changes_between_members_as_percent_of_their_mean_size": 10.3}, "LDA against r²SCAN+rVV10": {"on_each_member's_sign": {"agree": 4, "disagree": 0}, "on_each_pair's_order": {"agree": 5, "disagree": 0, "too_close_to_tell": 1}, "mean_difference": -0.605, "mean_absolute_difference_as_percent_of_the_mean_size": 11.1, "mean_absolute_difference_in_changes_between_members_as_percent_of_their_mean_size": 11.5}, "HSE06 against r²SCAN+rVV10": {"on_each_member's_sign": {"agree": 4, "disagree": 0}, "on_each_pair's_order": {"agree": 5, "disagree": 0, "too_close_to_tell": 1}, "mean_difference": 0.927, "mean_absolute_difference_as_percent_of_the_mean_size": 17.1, "mean_absolute_difference_in_changes_between_members_as_percent_of_their_mean_size": 26.4}, "dielectric-dependent hybrid against r²SCAN+rVV10": {"on_each_member's_sign": {"agree": 4, "disagree": 0}, "on_each_pair's_order": {"agree": 5, "disagree": 0, "too_close_to_tell": 1}, "mean_difference": 2.33, "mean_absolute_difference_as_percent_of_the_mean_size": 42.8, "mean_absolute_difference_in_changes_between_members_as_percent_of_their_mean_size": 26.4}}}]}